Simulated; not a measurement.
{"formula": "Cu3NbSe4", "space_group": "P-43m", "property": "lattice thermal conductivity", "of": {"temperature_K": 600}, "method": {"name": "the phonons' Boltzmann equation with three-phonon, four-phonon and isotope scattering, and wave-like tunnelling between branches, on forces from r²SCAN", "program": "The DFT code, phono3py 4.13 and FourPhonon 1.3, with our own scripts for the force constants", "known_error": "In our test of r²SCAN near 300 K on 7 crystals with such strongly damped phonons, it was typically a factor of 1.4 from the measured value, and mostly too low."}, "notes": ["The crystal is taken as perfectly ordered, and any mixing of its elements on one kind of site, as in a solid solution, would usually lower the conductivity, and greatly if their masses differ widely.", "The conductivity is a mean over directions, for the perfect lattice as it is at 0 K, whether or not that survives to this temperature.", "The force constants were fitted to the forces in 78 randomly displaced supercells, with Born charges found by perturbation theory with r²SCAN.", "The strongest bonds set the cubic forces' share, which says little of a loosely held atom.", "The carriers' medians are weighted by the heat that each mode carries, and that of the free path needn't be the product of the other two. These medians follow whichever modes still carry the heat, so more scattering can raise them.", "Branches are counted from the lowest at each wavevector.", "The phonons' mesh has 1,331 wavevectors, and a listed mode's share of the heat is that of all its equivalent wavevectors together. The modes nearest Γ also stand for the longer waves that the mesh misses, so their shares, and those of the lowest frequencies, depend on the mesh. The four-phonon rates are sampled at random, so the lifetime and share of a mode that is scattered mostly that way can be far off.", "Tunnelling between branches is in the conductivity, and is left out of the shares of the heat and of the medians.", "The grains' walls are taken to scatter every phonon.", "Wavevectors q are in the reciprocal axes of the conventional cell.", "The remaining notes are on the crystal's structure and ground state.", "r²SCAN puts Cu's and Ag's filled d levels too high, so such a compound's gap is typically 0.6 to 1.1 eV too narrow, and can close."], "caution": "Some of these results are doubtful; see the notes after them.", "values": {"conductivity_W_per_m_K": 2.5, "isotopically_pure_conductivity_W_per_m_K": 2.5, "conductivity_in_100_nm_grains_W_per_m_K": 1.6, "frequency_below_which_heat_is_carried_in_100_nm_grains_cm-1": {"50%": 44, "90%": 78}, "percent_of_heat_by_the_lowest_three_branches_in_100_nm_grains": 83, "lattice_thermal_diffusivity_mm2_per_s": 1.4, "isochoric_heat_capacity_MJ_per_m3_K": 1.8, "heat_carriers": {"median_free_path_nm": 43, "median_speed_km_per_s": 1.9, "median_lifetime_ps": 20, "percent_of_heat_capacity_that_carries_half_the_heat": 0.57}, "frequency_below_which_heat_is_carried_cm-1": {"50%": 29, "90%": 69}, "percent_of_heat_by_frequency_cm-1": {"0 to 20": 12, "20 to 30": 39, "30 to 40": 9, "40 to 50": 13, "50 to 60": 10, "60 to 70": 7, "70 to 80": 4, "80 to 90": 3, "over 90": 3}, "percent_of_heat_by_branch": {"1": 27, "2": 28, "3": 34, "4": 4, "5": 2, "6": 2, "7 to 24": 3}, "modes_that_carry_the_most_heat": [{"branch": 3, "at": "q = (1/11, 0, 0)", "equivalent_wavevectors": 6, "frequency_cm-1": 21, "speed_km_per_s": 3.8, "lifetime_ps": 98, "percent_of_heat": 10.6}, {"branch": 3, "at": "q = (1/11, 1/11, 0)", "equivalent_wavevectors": 12, "frequency_cm-1": 26, "speed_km_per_s": 3.3, "lifetime_ps": 34, "percent_of_heat": 5.1}, {"branch": 1, "at": "q = (2/11, 1/11, 0)", "equivalent_wavevectors": 24, "frequency_cm-1": 23, "speed_km_per_s": 1.8, "lifetime_ps": 72, "percent_of_heat": 5.0}, {"branch": 2, "at": "q = (1/11, 1/11, 0)", "equivalent_wavevectors": 12, "frequency_cm-1": 18, "speed_km_per_s": 2.3, "lifetime_ps": 66, "percent_of_heat": 4.8}, {"branch": 2, "at": "q = (2/11, 1/11, 0)", "equivalent_wavevectors": 24, "frequency_cm-1": 26, "speed_km_per_s": 2.2, "lifetime_ps": 37, "percent_of_heat": 3.9}, {"branch": 1, "at": "q = (1/11, 1/11, 0)", "equivalent_wavevectors": 12, "frequency_cm-1": 15, "speed_km_per_s": 1.9, "lifetime_ps": 78, "percent_of_heat": 3.8}, {"branch": 1, "at": "q = (1/11, 1/11, 1/11)", "equivalent_wavevectors": 8, "frequency_cm-1": 21, "speed_km_per_s": 2.1, "lifetime_ps": 78, "percent_of_heat": 2.8}, {"branch": 2, "at": "q = (1/11, 1/11, 1/11)", "equivalent_wavevectors": 8, "frequency_cm-1": 21, "speed_km_per_s": 2.1, "lifetime_ps": 78, "percent_of_heat": 2.8}], "heat_capacity_weighted_anharmonic_linewidth_percent_of_frequency": 4.8, "that_linewidth_without_four_phonon_scattering_percent": 1.9, "cubic_forces_at_classical_thermal_displacements_percent_of_harmonic": 26, "four_phonon_percent_of_heat_carrying_phonons_scattering": 19, "tunnelling_percent_of_conductivity": 4}, "structure": {"cell": {"a": 5.663}, "sites": [["Cu", "3c", 0, 0.5, 0.5], ["Nb", "1b", 0.5, 0.5, 0.5], ["Se", "4e", 0.2505, 0.2505, 0.2505]], "relaxed_in": "r²SCAN", "starting_structure": "a calculated one from the Materials Project"}, "ground_state": {"method": "r²SCAN", "program": "dft", "energy_above_hull_meV_per_atom": 0, "magnetic_order": "none"}, "notes_on_the_results": {"notes": ["The conductivity would be 28% higher without four-phonon scattering, and 1% lower in the relaxation-time approximation.", "Our own correction for the longest sound waves, which phono3py's mesh samples poorly, gives 13% of the conductivity.", "Tunnelling isn't calculated again for the mean values without four-phonon scattering, with one isotope of each element and in grains, but is held at 0.09 W/(m K).", "By the fitted force constants, the lowest optical mode at Γ is 77 cm⁻¹, with 61% of its kinetic energy on Cu and 39% on Se; and the lowest mode of the waves that double the cell, at M, is 40 cm⁻¹, with 52% of its kinetic energy on Se and 48% on Cu. Under 40 cm⁻¹ the fit can be off by tens of cm⁻¹, and can hide a weak instability.", "At 600 K its phonons are strongly damped. Heat then also shifts their frequencies, which is left out, and can change the value by a third or more.", "A separate calculation of its harmonic spectrum, by frozen waves, found no imaginary mode at its own wavevectors."]}, "run_times": {"this_property": ["Drawing of randomly displaced supercells: 1 s on 4 vCPUs (AMD EPYC).", "r²SCAN single point, 26 runs: from 11 s (40 atoms, 2×2×2 k-mesh) to 25 s (40 atoms, 16 k-points) on 16 vCPUs, summing to 6.5 min.", "r²SCAN single point, 56 runs: from 18 s (24 atoms, 2×2×2 k-mesh) to 42 s (32 atoms, 12 k-points) on 4 vCPUs (AMD EPYC), summing to 26 min.", "r²SCAN DFPT permittivity and Born charges with their ground state (8 atoms, 5×5×5 k-mesh, further k-points of its own for the field's response): 22 s on 4 vCPUs (AMD EPYC).", "phono3py and FourPhonon, phonon Boltzmann transport with three-phonon scattering and randomly sampled four-phonon processes, after a fit of force constants to given forces (8 atoms, 1,331 three-phonon q-points): 65 s on 16 vCPUs (AMD EPYC).", "Together these used 3.8 vCPU-hours."]}}